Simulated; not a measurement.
{"formula": "La3Os", "space_group": "Pnma", "property": "electric field gradients and quadrupole couplings", "method": {"name": "r²SCAN", "program": "dft", "known_error": "These runs use's own PAW data, which differ from the ground state's."}, "notes": ["The gradients are for atoms at rest. Vzz is the tensor's principal value of largest size. A coupling is the size of eQVzz/h, for the isotope's tabulated quadrupole moment Q (Stone, IAEA, INDC(NDS)-0833, 2021). A site's number counts its element's sites in the structure's order.", "Spin–orbit coupling is left out, which can move the gradients at and beside Os. In our tests it moved some heavy elements' by next to nothing, and Bi's in Bi₂Se₃ by over half.", "We haven't compared a gradient at Os with measurement, so the known error doesn't cover it."], "caution": "Some of these results are doubtful; see the notes after them.", "structure": {"cell": {"a": 7.384, "b": 9.979, "c": 6.811}, "sites": [["La", "4c", 0.0674, 0.25, 0.1385], ["La", "8d", 0.1628, 0.0683, 0.6728], ["Os", "4c", 0.389, 0.25, 0.9511]], "relaxed_in": "r²SCAN", "starting_structure": "a calculated one from the Materials Project"}, "values": {"sites": {"La1": {"Vzz_1e21_V_per_m2": -8.41, "asymmetry": 0.56, "isotope": "139La", "quadrupole_coupling_size_MHz": 41.9, "highest_NQR_line_MHz": 8.69}, "La2": {"Vzz_1e21_V_per_m2": -9.13, "asymmetry": 0.47, "isotope": "139La", "quadrupole_coupling_size_MHz": 45.5, "highest_NQR_line_MHz": 9.52}, "Os": {"Vzz_1e21_V_per_m2": 28.2, "asymmetry": 0.23, "Vzz_axis": "towards a neighbouring La", "isotope": "189Os", "quadrupole_coupling_size_MHz": 586, "highest_NQR_line_MHz": 296}}}, "ground_state": {"method": "r²SCAN", "program": "dft", "energy_above_hull_meV_per_atom": 22, "magnetic_order": null}, "notes_on_the_results": {"notes": ["By Löwdin's projections in the DFT code, Os's d orbitals hold 7.15 electrons, and dxy + dx²−y² − (dxz + dyz)/2 − dz² is +0.03, with z along the axis of Vzz. These counts move charge from anions to cations, so they compare only between sites with like neighbours, and to about 0.03 electron. A positive imbalance makes Vzz more positive, but uneven p orbitals, which aren't counted, often outweigh it.", "At La1 and La2, a coarser mesh of k-points may change the gradient by up to a quarter, or by 0.04 × 10²¹ V/m² where it is small."]}, "run_times": {"this_property": ["r²SCAN single point with electric field gradients (16 atoms, 392 k-points): 3.8 min on 4 vCPUs (Intel Xeon).", "r²SCAN single point with electric field gradients on a coarser k-mesh as a check (16 atoms, 200 k-points): 1.7 min on 4 vCPUs (Intel Xeon).", "r²SCAN single point (16 atoms, 200 k-points): 33 s on 16 vCPUs (AMD EPYC).", "Together these used 31 vCPU-minutes."]}}